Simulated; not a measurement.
{"formula": "Zn8TeSe7", "space_group": "F-43m", "property": "refractive index and optical absorption", "method": {"name": "r²SCAN by independent particles, moved to HSE06's gap, without excitons, local fields, phonons or spin–orbit coupling", "program": "dft", "known_error": "In our tests on 54 crystals with direct gaps over 1.2 eV, it missed the refractive index measured below the gap by 3% on average, while Abbe numbers were about a quarter too high, and absorption near the edge was often only half the measured."}, "notes": ["The onsets share the error of HSE06's gap. In our tests on 150 semiconductors to which it gave 1 to 4 eV, HSE06 missed the measured gap by 0.3 eV on average, and was up to about 1 eV too narrow in ionic ones.", "The remaining notes are on the crystal's structure and ground state.", "The gap in r²SCAN is typically 20 to 30% too narrow, by our tests.", "With spin–orbit coupling a gap in r²SCAN is usually too narrow, so it needn't be nearer the real one than the gap without."], "caution": "Some of these results are doubtful; see the notes after them.", "values": {"refractive_index_at_long_wavelengths": 2.5, "electronic_permittivity": 6.27, "refractive_index_at_589_nm": 2.74, "abbe_number": null, "onset_of_direct_absorption_at_1_per_μm_eV": 2.16, "onset_above_band_gap_eV": 0.03, "onset_of_direct_absorption_at_10_per_μm_eV": 3.64, "direct_absorption_at_589_nm_per_μm": 0, "efficiency_of_an_ideal_solar_cell_0.5_μm_thick_by_direct_absorption_percent": 18.2}, "structure": {"cell": {"a": 11.449}, "sites": [["Zn", "16e", 0.1299, 0.1299, 0.1299], ["Zn", "16e", 0.6247, 0.6247, 0.6247], ["Te", "4a", 0, 0, 0], ["Se", "4b", 0.5, 0.5, 0.5], ["Se", "24g", 0.5005, 0.25, 0.25]], "relaxed_in": "r²SCAN", "starting_structure": "an ordered model of a disordered alloy, made by putting other elements into a structure from the Materials Project or the Crystallography Open Database and relaxing it with the learned potential PET-OMat"}, "ground_state": {"method": "r²SCAN", "program": "dft", "energy_above_hull_meV_per_atom": 13, "magnetic_order": "none"}, "notes_on_the_results": {"notes": ["Every transition is moved up by 0.53 eV, which makes the least direct gap 2.13 eV, as in HSE06. That is also its band gap.", "The transition across r²SCAN's least direct gap, at Γ, is allowed: its Kane energy 2|p|²/m is 8.76 eV, as a mean over polarisations. That is summed over the 3 transitions within about 0.03 eV of the lowest.", "Up to 9 eV, the mean ε₂, smoothed, has peaks of 18 at 6.3 eV and 8.8 at 7.9 eV.", "The index rises by 0.1209 from 656 to 486 nm, for an Abbe number of 14.5, which doesn't count, since the crystal absorbs at or near those wavelengths.", "Sunlight (AM1.5G) offers 11.9 mA/cm² above the band gap of 2.13 eV, of which a film 500 nm thick on a mirror, with no reflection at its front, absorbs 10.8. With only the radiative loss of a perfect absorber with that gap, a film's efficiency would be 18.2%.", "Spin–orbit coupling, which is left out, narrows the band gap by 0.19 eV, and may move the onsets by as much. The absorption at 589 nm could then be much stronger."]}, "run_times": {"this_property": ["HSE06 single point with band energies (16 atoms, 3×3×3 k-mesh, bands at 1 k-point): 39 s on 16 vCPUs (AMD EPYC).", "r²SCAN single point with independent-particle optics, 2 runs (16 atoms, 4×4×4 k-mesh): 25 s (1 k-point for the optics, 28 empty bands) and 4.1 min (70 empty bands) on 4 vCPUs (AMD EPYC).", "Together these used 29 vCPU-minutes."]}}